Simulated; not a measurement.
{"formula": "TiTaMo", "space_group": "Cmcm", "property": "relaxed structure and formation energy", "method": {"name": "r²SCAN", "program": "dft", "known_error": "On alloys and other crystals with few anions or none in our tests, it missed measured formation enthalpies by 0.05 eV per atom and volumes by 1.5% on average. Its competing phases and elements may have used any of our builds. Put on one zero, their energies agreed within 0.13 meV per atom in nine of ten, but about one magnetic run in fifty ended in another state."}, "notes": ["A learned potential took the relaxation's first steps, and DFT finished it. No distortion of lower symmetry was looked for, except any that an order of spins or orbitals brings, so the crystal may be unstable against one.", "The values with spin–orbit coupling rest on a further run, with no atom moved. All the others leave it out.", "The hull is built from a list of measured and predicted phases of these elements, in the same method. Most of those were relaxed by a learned potential and then loosely by DFT, which in a few left the potential's cell as it was.", "In our tests the cohesive energies of 22 transition metals missed by 0.4 eV per atom on average, and a compound carries its elements' errors in proportion.", "The states at the Fermi level are averaged over about 0.1 eV.", "The formation energy is relative to ω-Ti (lower in r²SCAN than its usual form), bcc Ta and bcc Mo."], "values": {"formation_energy_eV_per_atom": -0.105, "energy_above_hull_meV_per_atom": 28, "cohesive_energy_eV_per_atom": 6.19, "band_gap_eV": 0.0, "states_at_fermi_level_per_eV_per_atom": 0.99, "unenhanced_sommerfeld_coefficient_mJ_per_K2_per_mol_of_atoms": 2.34, "density_g_per_cm3": 10.75, "volume_Å3_per_atom": 16.73, "magnetic_order": "none", "formation_energy_with_spin_orbit_eV_per_atom": -0.109, "band_gap_with_spin_orbit_eV": 0.0, "states_at_fermi_level_with_spin_orbit_per_eV_per_atom": 0.99, "dimensions_of_bonding": 3, "is_polar": false, "nearest_neighbours_Å": {"Ti–Mo": 2.63, "Ta–Mo": 2.77}, "neighbours": {"Ti": "4 Mo (2 at 2.63 and 2 at 3.34 Å), 6 Ti (4 at 2.82 and 2 at 3.22 Å) and 4 Ta (2 at 2.97 and 2 at 3.12 Å)", "Ta": "6 Mo (2 at 2.77 and 4 at 2.79 Å), 4 Ti (2 at 2.97 and 2 at 3.12 Å) and 4 Ta (2 at 3.18 and 2 at 3.22 Å)", "Mo": "4 Ti (2 at 2.63 and 2 at 3.34 Å), 6 Ta (2 at 2.77 and 4 at 2.79 Å) and 4 Mo (2 at 3.22 and 2 at 3.24 Å)"}, "lowest_mixture_of_other_formulas": [{"formula": "TaMo", "space_group": "Pm-3m", "share_of_atoms": 0.667, "formation_energy_eV_per_atom": -0.199, "structure_is_from": "OQMD"}, {"formula": "Ti", "share_of_atoms": 0.333}], "energy_above_that_mixture_meV_per_atom": 28}, "structure": {"cell": {"a": 3.225, "b": 13.643, "c": 4.562}, "sites": [["Ti", "4c", 0, 0.2366, 0.25], ["Ta", "4c", 0, 0.9191, 0.25], ["Mo", "4c", 0, 0.5843, 0.25]], "relaxed_in": "r²SCAN", "before_relaxation": {"source": "a calculated one from the Alexandria database", "space_group": "Cmcm", "cell": {"a": 3.227, "b": 13.689, "c": 4.582}, "sites": [["Ti", "4c", 0, 0.2383, 0.25], ["Ta", "4c", 0, 0.9185, 0.25], ["Mo", "4c", 0, 0.5847, 0.25]]}}, "notes_on_the_results": {"notes": ["Another structure of this formula, one from OQMD in space group C2/m, lies 21 meV per atom below the crystal. That structure has a formation energy of −0.126 eV per atom and 16.7 Å³ per atom, and is listed with 6 atoms in its primitive cell. On its own mesh of k-points, that structure's gap is zero in r²SCAN.", "No lower state came from starting with parallel or opposed spins."]}, "run_times": {"relaxation_and_ground_state": ["The learned potential PET-MAD, first guess at the structure, which DFT may not use (6 atoms): 12 s on 4 vCPUs (AMD EPYC).", "r²SCAN single point, 15 runs: from 5 s (6 atoms, 360 k-points, light settings) to 34 s (12 atoms, 200 k-points, spin-polarised, light settings) on 4 vCPUs, summing to 4.7 min.", "r²SCAN single point, 3 runs (12 atoms, spin-polarised, light settings): from 21 s (192 k-points) to 36 s (180 k-points) on 16 vCPUs (Intel Xeon), summing to 86 s.", "r²SCAN relaxation (6 atoms, 360 k-points, 6 steps): 41 s on 4 vCPUs (Intel Xeon).", "r²SCAN relaxation (6 atoms, 900 k-points, 5 steps): 11 s on 16 vCPUs (AMD EPYC).", "r²SCAN single point with band energies (6 atoms, 450 k-points, bands at 373 k-points): 14 s on 16 vCPUs (Intel Xeon).", "r²SCAN single point with density of states (6 atoms, 288 k-points, 2,304-point k-mesh for the density of states): 18 s on 4 vCPUs (Intel Xeon).", "r²SCAN+SOC single point with density of states (6 atoms, 288 k-points, 2,304-point k-mesh for the density of states): 20 s on 16 vCPUs (AMD EPYC).", "Together these used 58 vCPU-minutes."]}}